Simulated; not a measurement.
{"formula": "Hf3Au2Al4", "space_group": "C2/m", "property": "electric field gradients and quadrupole couplings", "method": {"name": "r²SCAN", "program": "dft", "known_error": "These runs use's own PAW data, which differ from the ground state's."}, "notes": ["The gradients are for atoms at rest. Vzz is the tensor's principal value of largest size. A coupling is the size of eQVzz/h, for the isotope's tabulated quadrupole moment Q (Stone, IAEA, INDC(NDS)-0833, 2021). A site's number counts its element's sites in the structure's order.", "Spin–orbit coupling is left out, which can move the gradients at and beside Hf and Au. In our tests it moved some heavy elements' by next to nothing, and Bi's in Bi₂Se₃ by over half."], "structure": {"cell": {"a": 9.888, "b": 4.431, "c": 8.32, "beta": 118.64}, "sites": [["Hf", "2a", 0, 0, 0], ["Hf", "4i", 0.3434, 0, 0.3229], ["Au", "4i", 0.3757, 0, 0.7127], ["Al", "4i", 0.0702, 0, 0.4012], ["Al", "4i", 0.2758, 0, 0.9414]], "relaxed_in": "r²SCAN", "starting_structure": "a calculated one from the Alexandria database"}, "values": {"sites": {"Hf1": {"Vzz_1e21_V_per_m2": -28.1, "asymmetry": 0.22, "isotope": "177Hf", "quadrupole_coupling_size_MHz": 2288, "highest_NQR_line_MHz": 488}, "Hf2": {"Vzz_1e21_V_per_m2": -27.6, "asymmetry": 0.14, "isotope": "177Hf", "quadrupole_coupling_size_MHz": 2245, "highest_NQR_line_MHz": 480}, "Au": {"Vzz_1e21_V_per_m2": 9.72, "asymmetry": 0.1, "Vzz_axis": "at 81° to its shortest bond (to Al)", "isotope": "197Au", "quadrupole_coupling_size_MHz": 129, "highest_NQR_line_MHz": 64.4}, "Al1": {"Vzz_1e21_V_per_m2": 2.54, "asymmetry": 0.54, "isotope": "27Al", "quadrupole_coupling_size_MHz": 8.99, "highest_NQR_line_MHz": 2.57}, "Al2": {"Vzz_1e21_V_per_m2": 2.1, "asymmetry": 0.51, "isotope": "27Al", "quadrupole_coupling_size_MHz": 7.44, "highest_NQR_line_MHz": 2.13}}}, "ground_state": {"method": "r²SCAN", "program": "dft", "energy_above_hull_meV_per_atom": 55, "magnetic_order": "none"}, "notes_on_the_results": {"notes": ["By Löwdin's projections in the DFT code, Au's d orbitals hold 9.49 electrons, and dxy + dx²−y² − (dxz + dyz)/2 − dz² is −0.06, with z along the axis of Vzz. These counts move charge from anions to cations, so they compare only between sites with like neighbours, and to about 0.03 electron. A positive imbalance makes Vzz more positive, but uneven p orbitals, which aren't counted, often outweigh it.", "The gradient at Au is less sure than the known error says. Those of linear gold(I) were 11 to 38% too small, and those of square-planar gold(III) up to 1.9 mm/s off, most of all where the measured one is near zero.", "At Hf1, Hf2, Al1 and Al2, a coarser mesh of k-points may change the gradient by up to a quarter, or by 0.04 × 10²¹ V/m² where it is small."]}, "run_times": {"this_property": ["r²SCAN single point with electric field gradients (9 atoms, 2,700 k-points): 41 s on 16 vCPUs (Intel Xeon).", "r²SCAN single point with electric field gradients on a coarser k-mesh as a check (9 atoms, 1,176 k-points): 73 s on 4 vCPUs (Intel Xeon).", "r²SCAN single point (9 atoms, 576 k-points): 15 s on 16 vCPUs (AMD EPYC).", "Together these used 20 vCPU-minutes."]}}